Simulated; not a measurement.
{"formula": "Ti2Ta4C3Sb3", "space_group": "C2/c", "property": "Mössbauer parameters", "of": {"nucleus": "121Sb"}, "method": {"name": "r²SCAN", "program": "dft", "known_error": "In our tests its isomer shifts missed 16 measured ones by 0.5 mm/s on average, and its quadrupole couplings missed 83 measured ones of various elements, three of them Sb's, by 10% in the median."}, "notes": ["The parameters are for atoms at rest. Velocities are for the γ ray of 37.13 keV. The coupling is eQVzz, for the ground level's tabulated quadrupole moment Q of −543 mb (Stone, IAEA, INDC(NDS)-0833, 2021). A site's number counts its element's sites in the structure's order.", "The isomer shift is against InSb, from the density at the nucleus by a straight line that is fitted to the measured shifts of 16 sites. In our tests that line put InSb itself at +0.47 mm/s, and not at zero. How well it ranks similar crystals hasn't been tested.", "Spin–orbit coupling is left out, which can move the gradients at and beside Ta and Sb. In our tests it moved some heavy elements' by next to nothing, and Bi's in Bi₂Se₃ by over half."], "values": {"sites": {"Sb1": {"isomer_shift_mm_per_s": 0.7, "quadrupole_coupling_mm_per_s": 6.5, "Vzz_1e21_V_per_m2": -14.8, "asymmetry": 0.03, "Vzz_axis": "at 42° to its shortest bond (to Ti)"}, "Sb2": {"isomer_shift_mm_per_s": 0.79, "quadrupole_coupling_mm_per_s": 6.19, "Vzz_1e21_V_per_m2": -14.1, "asymmetry": 0.06, "Vzz_axis": "at 42° to its shortest bond (to Ti)"}}, "mean_isomer_shift_mm_per_s": 0.76}, "structure": {"cell": {"a": 10.047, "b": 5.802, "c": 13.216, "beta": 104.69}, "sites": [["Ti", "8f", 0.0537, 0.082, 0.9158], ["Ta", "8f", 0.1106, 0.4134, 0.0823], ["Ta", "8f", 0.2242, 0.418, 0.4178], ["C", "4c", 0.25, 0.25, 0], ["C", "8f", 0.0823, 0.2468, 0.5], ["Sb", "4e", 0, 0.5879, 0.25], ["Sb", "8f", 0.1643, 0.0808, 0.2501]], "relaxed_in": "r²SCAN", "starting_structure": "a calculated one from the Open Quantum Materials Database"}, "ground_state": {"method": "r²SCAN", "program": "dft", "energy_above_hull_meV_per_atom": 99, "magnetic_order": "none"}, "notes_on_the_results": {"notes": ["By Löwdin's projections, Sb1's valence shell holds 1.58 s and 3.60 p electrons, of which the p orbital along the axis of Vzz holds 1.32 electrons, and the two across it 1.14 each on average; Sb2's valence shell holds 1.57 s and 3.60 p electrons, of which the p orbital along the axis of Vzz holds 1.31 electrons, and the two across it 1.15 each on average. These counts move charge from anions to cations, so they compare only between sites with like neighbours, and to about 0.03 electron. In our tests an imbalance of under 0.2 electron followed the gradient poorly. In a few test crystals an s electron was worth about −19 mm/s of shift, and a p electron +1."]}, "run_times": {"this_property": ["r²SCAN single point with electric field gradients, 2 runs (24 atoms): 49 s (240 k-points) and 73 s (540 k-points) on 16 vCPUs (Intel Xeon).", "r²SCAN single point (24 atoms, 240 k-points): 34 s on 16 vCPUs (AMD EPYC).", "Together these used 42 vCPU-minutes."]}}